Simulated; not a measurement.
{"formula": "Ti5VSb2", "space_group": "P-4m2", "property": "Mössbauer parameters", "of": {"nucleus": "121Sb"}, "method": {"name": "r²SCAN", "program": "dft", "known_error": "In our tests its isomer shifts missed 16 measured ones by 0.5 mm/s on average, and its quadrupole couplings missed 83 measured ones of various elements, three of them Sb's, by 10% in the median."}, "notes": ["The parameters are for atoms at rest. Velocities are for the γ ray of 37.13 keV. The coupling is eQVzz, for the ground level's tabulated quadrupole moment Q of −543 mb (Stone, IAEA, INDC(NDS)-0833, 2021).", "The hyperfine field rests on the calculated magnetic order, leaves out its orbital and dipolar parts, and isn't given as a value. At Sb in Pd₂MnSb it was 15% too large (Phys. Rev. C 13, OSTI 7362589).", "The isomer shift is against InSb, from the density at the nucleus by a straight line that is fitted to the measured shifts of 16 sites. In our tests that line put InSb itself at +0.47 mm/s, and not at zero. How well it ranks similar crystals hasn't been tested.", "Spin–orbit coupling is left out, which can move the gradients at and beside Sb. In our tests it moved some heavy elements' by next to nothing, and Bi's in Bi₂Se₃ by over half.", "The gradients are those of the magnetic state, whose order, uneven filling of the orbitals or slight distortion can give a site a gradient or an asymmetry that the structure's symmetry forbids.", "The remaining notes are on the crystal's structure and ground state.", "r²SCAN can give a metal moments that are too large, or that the real one lacks, and can choose the wrong order."], "values": {"sites": {"Sb": {"isomer_shift_mm_per_s": 3.04, "quadrupole_coupling_mm_per_s": 1.37, "Vzz_1e21_V_per_m2": -3.13, "asymmetry": 0.18, "Vzz_axis": "at right angles to c", "contact_hyperfine_field_T": null}}}, "structure": {"cell": {"a": 5.15, "c": 5.22}, "sites": [["Ti", "1a", 0, 0, 0], ["Ti", "4k", 0.248, 0.5, 0.2492], ["V", "1d", 0, 0, 0.5], ["Sb", "2g", 0, 0.5, 0.7495]], "relaxed_in": "r²SCAN", "starting_structure": "a calculated one from the Open Quantum Materials Database"}, "ground_state": {"method": "r²SCAN", "program": "dft", "energy_above_hull_meV_per_atom": 26, "magnetic_order": "antiferromagnetic"}, "notes_on_the_results": {"notes": ["At Sb the calculation gives a contact hyperfine field of zero.", "By Löwdin's projections, Sb's valence shell holds 1.48 s and 3.92 p electrons, of which the p orbital along the axis of Vzz holds 1.32 electrons, and the two across it 1.30 each on average. These counts move charge from anions to cations, so they compare only between sites with like neighbours, and to about 0.03 electron. In our tests an imbalance of under 0.2 electron followed the gradient poorly. In a few test crystals an s electron was worth about −19 mm/s of shift, and a p electron +1."]}, "run_times": {"this_property": ["r²SCAN single point with electric field gradients, 2 runs (16 atoms, spin-polarised): 61 s (300 k-points) and 2.1 min (686 k-points) on 16 vCPUs (AMD EPYC).", "r²SCAN single point (16 atoms, 300 k-points, spin-polarised): 76 s on 16 vCPUs (AMD EPYC).", "Together these used 70 vCPU-minutes."]}}